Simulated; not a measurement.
{"material": "Im-3m Cr(100) on P-31m BaSb₂O₆(11-20)", "family": "metals on semiconductors and insulators", "design": {"substrate": "BaSb2O6", "film": "Cr", "fit": 1}, "method": "One abrupt interface between two stoichiometric slabs in vacuum, at 0 K, with the film strained to the substrate. Indices are on the axes of each space group's standard setting. Each crystal was relaxed beforehand in r²SCAN+rVV10 in VASP. The learned potential PET-MAD ranked its faces and endings, and with D3 chose the arrangement, and but for magnetic metals and some other magnets set the film's thinning and inner displacements and each slab's far face, which DFT holds as they are. r²SCAN+rVV10 in our DFT code (PAW, 480 eV, dipole correction) relaxed up to 6 Å on each side of the interface, and the same atoms of each slab alone, for up to three pairs of endings. The values are those of the pair with the highest work of separation less the cost of its two cuts, which is the potential's less what the bare slabs gain in DFT. Band edges are those of the unstrained bulk crystals in HSE06, plus any spin–orbit shift from r²SCAN in VASP, lined up by the atoms' potentials in each slab's middle, and followed to the interface along any field there.", "check_against_measurements": {"summary": "The barriers were compared with published measurements on 249 pairs, whatever face was measured and with a pair's two barriers related by its measured gap, and were 0.45 eV off for electrons and 0.53 for holes (root mean square), with the largest misses on wide gaps. Their differences between two substrates under one metal beat predicting none, though for electrons only narrowly without the gaps of over 5 eV, but those between two metals on one substrate didn't: they were 0.44 eV off against 0.38, though 70% of those measured at 0.2 eV or more had the right sign. The works were compared with those of 62 pairs, mostly from liquid drops on ceramics or glass and then raised by 28% (the median by which the solid metals' calculated surface energies exceed their liquids' measured surface tensions), and were 0.76 J/m² too high on average, most of all on nitrides, SiC and diamond, and their differences were worse than predicting none (1.04 against 0.54 J/m²). The dipole is unchecked. Where two metals' barriers were calculated to differ by 0.65 eV or more, the measured difference was typically a third of that, so a ranking of metals is the calculation's, and may not hold in real contacts. The 25 electron barriers that were calculated at 0.6 eV or less, with 1.5 eV or more for holes, were 0.5 eV too low on average. About a fifth of the library was added after this comparison: most of its magnets, ordered alloys and semimetals, every crystal of over 24 atoms, and those with Pr, Nd or a noble gas. Eleven electron barriers with those metals, seven of them Cr's, were then 0.77 eV off, or 0.43 without Cr on BN, which was 2.2 eV too low. Three more were stopped unfinished.", "properties": {"electron barrier": {"bar": "missed, with an error in a change of substrate of 0.63 eV, against a bar of 0.40 and 1.31 for predicting no change", "least_change_taken_as_resolved": "0.65 eV"}, "hole barrier": {"bar": "missed, with an error in a change of substrate of 0.80 eV, against a bar of 0.40 and 1.71 for predicting no change", "least_change_taken_as_resolved": "0.8 eV"}}, "failed": {"a barrier's change between two metals on one substrate": "an error of 0.44 eV, against a bar of 0.40 and 0.38 for predicting no change", "work of separation": "an error in a change of 1.04 J/m², against a bar of 0.45 and 0.54 for predicting no change"}}, "known_limit": "Against measurements of liquid metals on crystals with a gap, this method's works of separation did worse than predicting no change. They are those of ideal, clean faces, and can be many times the measured ones, above all on diamond, SiC and nitrides.", "warnings": ["r²SCAN makes chromium's moments several times too large, and its real order is a spin-density wave, so these values needn't be real chromium's.", "Chromium's calculated lattice constant is 2.3% over the measured one, so the strains aren't real chromium's.", "Nothing tests how far the two crystals would react in time, or whether this interface could be grown. Other faces, endings or oxygen contents can give very different values."], "caution": "Some of these results are doubtful; see the notes after them.", "substrate": {"formula": "BaSb2O6", "space_group": "P-31m", "lattice_lengths_A": [5.313, 5.313, 5.758], "face": "(11-20)", "cells_in_the_ending": 1, "outer_planes_before_relaxing": "O₂, O at 0.4 Å, BaSb₂ at 1.0 Å, O at 1.6 Å", "on_the_relaxed_bare_face": "each element's outermost atom lies at a depth of 0.0 Å for O, 1.0 Å for Ba and 1.1 Å for Sb", "hse06_gap_eV": 4.87, "r2scan_rvv10_gap_without_spin_orbit_coupling_eV": 3.77, "spin_orbit_coupling_included": true, "bare_ionisation_energy_eV": 8.59, "bare_electron_affinity_eV": 3.73}, "film": {"formula": "Cr", "space_group": "Im-3m", "lattice_lengths_A": [2.951, 2.951, 2.951], "face": "(100)", "cells_in_the_ending": 1, "outer_planes_before_relaxing": "Cr, Cr at 1.5 Å, Cr at 3.0 Å", "space_group_note": "The group is that without the spins. The cell was relaxed in a magnetic order of lower symmetry.", "note": "The lattice lengths are the unstrained crystal's, and the bare levels the strained film's.", "bare_work_function_eV": 3.84}, "fit": "6 cells of Cr(100) on 1 of BaSb₂O₆(11-20), with [010] along [0001], in 53.0 Å² and 111 atoms; the film is strained by +4.0% and −2.4% in the plane and −0.8% along its normal", "values": {"electron_barrier_eV": 0.89, "hole_barrier_eV": 3.98, "work_of_separation_J_per_m2": 3.07, "shortest_distance_across_A": 1.93, "interface_dipole_eV": -0.78}, "standard_errors": {}, "definitions": {"electron_barrier_eV": "The substrate's conduction edge less the Fermi level.", "hole_barrier_eV": "The Fermi level less the substrate's valence edge.", "work_of_separation_J_per_m2": "The energy to part the interface into two relaxed slabs, with the film still strained.", "shortest_distance_across_A": "The shortest distance between an atom of the substrate and one of the film.", "interface_dipole_eV": "How far joining raises the film's levels against the substrate's, from where a common vacuum level puts them."}, "search": ["the learned potential PET-MAD, with D3's dispersion, relaxed 32 placings, and has a work of separation of 4.38 J/m² for this one", "BaSb₂O₆ ends, before relaxing and in one cell of its face, in O₂, O at 0.4 Å, BaSb₂ at 1.0 Å, O at 1.6 Å", "Cr ends, before relaxing and in one cell of its face, in Cr, Cr at 1.5 Å, Cr at 3.0 Å", "the potential has no spin, and was given V in place of Cr", "in the search, magnetic Cr kept its bulk's structure throughout"], "other_endings": [], "bonding": "shortest distance across 1.93 Å (Cr–O, the film's atom first); contacts within 1.17 times their covalent radii and 0.7 Å of both atoms' shortest: Cr–O 28.3 per nm² at 1.93–2.36 Å, Cr–Sb 1.9 per nm² at 2.78 Å", "magnetism": ["bulk Cr is antiferromagnetic, with 2.7 µB on Cr, which came lowest from 3 collinear starts in VASP's r²SCAN before it was relaxed, by 293 meV for each magnetic atom; longer and non-collinear orders weren't tried, and the real crystal's may differ", "in our DFT code's spheres, which differ from VASP's, its magnetic atoms nearest the interface have 2.4 to 2.9 µB on Cr, against 3.3 µB on Cr at the bare face; inside the slab they have 2.6 µB on Cr", "Cr's cells are counted as magnetic ones, and its slab's moments needn't cancel", "with spins started as in the bulk, the joined cell has −2.3 µB, and its parts 0.0"], "moments_of_the_structures_atoms_bohr_magnetons": [0.0, 0.0, 0.0, -0.0, 0.0, 0.0, 0.0, 0.0, 0.0, 0.0, 0.0, 0.0, 0.0, -0.0, -0.0, -0.0, 0.0, 0.0, 0.0, 0.0, 0.0, -0.0, -0.0, -0.0, -0.0, 0.0, 0.0, -0.0, 0.0, 0.0, 0.0, -0.0, -0.0, -0.0, 0.0, 0.0, 0.0, 0.0, 0.0, -0.0, 0.0, 0.0, -0.0, 0.0, 0.0, 0.0, 0.0, -0.0, 0.0, 0.0, 0.0, -0.0, -0.01, -0.0, -0.01, -0.01, 0.03, 0.01, -0.04, -0.04, -0.03, -0.02, -0.02, -3.31, 2.68, -2.5, 2.55, -2.58, 2.42, -2.68, 2.43, -3.31, 2.68, -2.5, 2.56, -2.56, 2.49, -2.69, 2.67, -3.31, 2.68, -2.5, 2.56, -2.58, 2.49, -2.7, 2.55, -3.31, 2.68, -2.49, 2.55, -2.55, 2.44, -2.06, 2.87, -3.31, 2.68, -2.49, 2.56, -2.54, 2.48, -2.14, 2.88, -3.3, 2.68, -2.49, 2.56, -2.55, 2.5, -2.07, 2.88], "structure": {"cell_A": [[5.758, 0.0, 0.0], [0.0, 9.203, 0.0], [0.0, 0.0, 43.2]], "symbols": "O O O Ba Sb Sb O O O O O O Ba Sb Sb O O O O O O Ba Sb Sb O O O O O O Ba Sb Sb O O O O O O Ba Sb Sb O O O O O O Ba Sb Sb O O O O O O Ba Sb Sb O O O Cr Cr Cr Cr Cr Cr Cr Cr Cr Cr Cr Cr Cr Cr Cr Cr Cr Cr Cr Cr Cr Cr Cr Cr Cr Cr Cr Cr Cr Cr Cr Cr Cr Cr Cr Cr Cr Cr Cr Cr Cr Cr Cr Cr Cr Cr Cr Cr", "substrate_atoms": 63, "positions_from_the_learned_potential_A": [[3.98, 1.76, 6.74], [3.97, 7.44, 6.74], [4.52, 4.6, 7.56], [5.62, 9.2, 7.77], [3.29, 6.14, 7.87], [3.29, 3.06, 7.87], [2.01, 4.6, 7.94], [1.86, 7.27, 8.8], [1.86, 1.93, 8.8], [4.15, 6.41, 9.61], [4.15, 2.8, 9.61], [3.99, 0.0, 9.86], [0.18, 4.6, 10.28], [2.88, 1.54, 10.5], [2.88, 7.66, 10.49], [1.72, 9.2, 11.03], [1.75, 2.83, 11.52], [1.75, 6.38, 11.52], [4.0, 1.77, 12.14], [4.0, 7.43, 12.14], [4.0, 4.6, 12.54], [0.0, 9.2, 13.16], [2.88, 6.14, 13.16], [2.88, 3.07, 13.16], [1.76, 4.6, 13.77], [1.76, 7.43, 14.18], [1.76, 1.77, 14.18], [4.0, 6.37, 14.79], [4.0, 2.83, 14.79], [4.0, 9.2, 15.2], [0.0, 4.6, 15.82], [2.88, 1.53, 15.82], [2.88, 7.67, 15.82], [1.76, 9.2, 16.43], [1.76, 2.83, 16.84], [1.76, 6.37, 16.84], [4.0, 1.77, 17.45], [4.0, 7.43, 17.45], [4.0, 4.6, 17.86], [0.0, 9.2, 18.47], [2.88, 6.14, 18.47], [2.88, 3.07, 18.47], [1.76, 4.6, 19.09], [1.79, 7.45, 19.53], [1.79, 1.75, 19.53], [4.0, 6.32, 20.15], [3.99, 2.89, 20.15], [4.08, 0.0, 20.71], [0.03, 4.6, 21.09], [2.88, 1.61, 21.19], [2.88, 7.6, 21.19], [1.86, 9.2, 21.79], [1.57, 2.72, 22.22], [1.58, 6.47, 22.21], [3.92, 1.98, 22.87], [3.92, 7.23, 22.87], [2.82, 4.61, 24.5], [5.56, 0.01, 23.12], [2.42, 6.64, 24.18], [2.42, 2.56, 24.19], [5.44, 6.17, 25.72], [5.46, 0.01, 25.7], [5.43, 3.06, 25.73], [2.64, 3.06, 36.46], [1.2, 4.6, 35.0], [2.64, 3.06, 33.54], [1.2, 4.6, 32.07], [2.64, 3.06, 30.61], [1.2, 4.6, 29.15], [2.64, 3.06, 27.69], [1.2, 4.6, 26.22], [2.64, 9.2, 36.46], [1.2, 1.53, 35.0], [2.64, 9.2, 33.54], [1.2, 1.53, 32.07], [2.64, 9.2, 30.61], [1.2, 1.53, 29.15], [2.64, 9.2, 27.69], [1.2, 1.53, 26.22], [2.64, 6.13, 36.46], [1.2, 7.66, 35.0], [2.64, 6.13, 33.54], [1.2, 7.66, 32.07], [2.64, 6.13, 30.61], [1.2, 7.66, 29.15], [2.64, 6.13, 27.69], [1.2, 7.66, 26.22], [5.52, 3.06, 36.46], [4.08, 4.6, 35.0], [5.52, 3.06, 33.54], [4.08, 4.6, 32.07], [5.52, 3.06, 30.61], [4.08, 4.6, 29.15], [5.52, 3.06, 27.69], [4.08, 4.6, 26.22], [5.52, 9.2, 36.46], [4.08, 1.53, 35.0], [5.52, 9.2, 33.54], [4.08, 1.53, 32.07], [5.52, 9.2, 30.61], [4.08, 1.53, 29.15], [5.52, 9.2, 27.69], [4.08, 1.53, 26.22], [5.52, 6.13, 36.46], [4.08, 7.66, 35.0], [5.52, 6.13, 33.54], [4.08, 7.66, 32.07], [5.52, 6.13, 30.61], [4.08, 7.66, 29.15], [5.52, 6.13, 27.69], [4.08, 7.66, 26.22]], "relaxed_positions_A": [[3.98, 1.76, 6.74], [3.97, 7.44, 6.74], [4.52, 4.6, 7.56], [5.62, 9.2, 7.77], [3.29, 6.14, 7.87], [3.29, 3.06, 7.87], [2.01, 4.6, 7.94], [1.86, 7.27, 8.8], [1.86, 1.93, 8.8], [4.15, 6.41, 9.61], [4.15, 2.8, 9.61], [3.99, 0.0, 9.86], [0.18, 4.6, 10.28], [2.88, 1.54, 10.5], [2.88, 7.66, 10.49], [1.72, 9.2, 11.03], [1.75, 2.83, 11.52], [1.75, 6.38, 11.52], [4.0, 1.77, 12.14], [4.0, 7.43, 12.14], [4.0, 4.6, 12.54], [0.0, 9.2, 13.16], [2.88, 6.14, 13.16], [2.88, 3.07, 13.16], [1.76, 4.6, 13.77], [1.76, 7.43, 14.18], [1.76, 1.77, 14.18], [4.0, 6.37, 14.79], [4.0, 2.83, 14.79], [4.0, 9.2, 15.2], [0.0, 4.6, 15.82], [2.88, 1.53, 15.82], [2.88, 7.67, 15.82], [1.76, 9.2, 16.43], [1.76, 2.83, 16.84], [1.76, 6.37, 16.84], [4.0, 1.77, 17.45], [4.0, 7.43, 17.45], [4.0, 4.6, 17.86], [0.0, 9.2, 18.47], [2.88, 6.14, 18.47], [2.88, 3.07, 18.47], [1.76, 4.6, 19.09], [1.82, 7.47, 19.5], [1.82, 1.73, 19.49], [4.02, 6.33, 20.1], [4.02, 2.87, 20.1], [4.12, -0.0, 20.62], [-0.05, 4.61, 21.32], [2.93, 1.58, 21.14], [2.93, 7.62, 21.15], [1.87, 9.2, 21.71], [1.64, 2.76, 22.12], [1.66, 6.45, 22.14], [3.97, 1.91, 22.77], [3.99, 7.29, 22.76], [1.1, 4.61, 24.19], [5.61, 0.0, 23.12], [2.46, 6.32, 24.04], [2.42, 2.89, 24.02], [5.46, 6.29, 25.9], [5.27, 0.03, 25.78], [5.19, 3.0, 25.88], [2.32, 3.06, 36.54], [0.88, 4.6, 35.08], [2.32, 3.06, 33.61], [0.88, 4.6, 32.15], [2.32, 3.07, 30.67], [0.87, 4.6, 29.18], [2.31, 3.09, 27.72], [0.81, 4.56, 26.12], [2.32, 9.2, 36.54], [0.88, 1.53, 35.08], [2.32, 9.2, 33.61], [0.88, 1.53, 32.15], [2.32, 9.2, 30.68], [0.88, 1.53, 29.18], [2.34, 9.2, 27.73], [0.9, 1.59, 26.12], [2.32, 6.13, 36.54], [0.88, 7.67, 35.08], [2.32, 6.13, 33.61], [0.88, 7.67, 32.15], [2.32, 6.13, 30.67], [0.89, 7.67, 29.18], [2.34, 6.1, 27.71], [0.97, 7.79, 26.08], [5.2, 3.06, 36.54], [3.76, 4.6, 35.08], [5.2, 3.06, 33.61], [3.76, 4.6, 32.15], [5.2, 3.07, 30.68], [3.76, 4.6, 29.18], [5.19, 3.06, 27.82], [3.68, 4.5, 26.0], [5.2, 9.2, 36.54], [3.76, 1.53, 35.08], [5.2, 9.2, 33.61], [3.76, 1.53, 32.15], [5.2, 9.2, 30.67], [3.76, 1.52, 29.19], [5.2, 9.2, 27.76], [3.69, 1.58, 26.19], [5.2, 6.13, 36.54], [3.76, 7.67, 35.08], [5.2, 6.13, 33.61], [3.76, 7.67, 32.15], [5.2, 6.13, 30.68], [3.77, 7.67, 29.19], [5.23, 6.13, 27.8], [3.75, 7.48, 26.21]], "largest_force_eV_per_A": 0.079}, "notes_on_the_results": {"warnings": ["The joined cell has rearranged, moving an atom of O in BaSb₂O₆ by 3.1 Å, and another search could end elsewhere.", "The crystals have begun to react or mix, and the values include that. These atoms have lost at least half of their shortest bonds to their own crystal, and are bonded to the other: 3 O of BaSb₂O₆ (from Sb to Cr)."]}, "run_times": ["structure search with the learned potential PET-MAD and D3 (111 atoms): 319 s on 16 vCPUs (AMD EPYC).", "r²SCAN+rVV10 potentials and edges of a bulk crystal in our DFT code (9 atoms): 5 s on 16 vCPUs (AMD EPYC).", "HSE06 band edges of a bulk crystal in our DFT code (9 atoms): 8 s on 16 vCPUs (AMD EPYC).", "r²SCAN+rVV10 relaxation of a slab in our DFT code, 5 runs (48 to 111 atoms): 41 to 3,768 s each on 16 vCPUs (AMD EPYC, Intel Xeon).", "r²SCAN+rVV10 single point of a slab in our DFT code (111 atoms): 279 s on 60 vCPUs (Intel Xeon).", "r²SCAN+rVV10 single point of a slab in our DFT code, 2 runs (48 to 63 atoms): 38 to 63 s each on 16 vCPUs (AMD EPYC, Intel Xeon)."]}